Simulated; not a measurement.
{"material": "amorphous Nb₅₅Si₄₅ oxide", "family": "optical oxide films and glasses", "design": {"base": "Nb", "second": "Si", "second_percent": 45, "third": null, "third_percent": 0, "fourth": null, "fourth_percent": 0}, "nominal_atomic_percent": {"Nb": 16.79, "O": 69.47, "Si": 13.74}, "method": "One cell of this glass, which learned potentials quenched from the melt and DFT then relaxed. One cell's values scatter about the glass's. Springs kept the hot anions from pairing. So fast a quench leaves more disorder than a real glass has, and the composition may really crystallise or unmix. VASP then calculated the cells in r²SCAN+rVV10 at one k-point, without spin. A cell counts as relaxed if no force is over 0.15 eV/Å. A learned potential proposes how the ions follow a strain or a field, and directions in which it slides are pinned. That can leave one cell's modulus a fifth too high. The moduli are Voigt's averages, an upper bound. Neighbours are counted within 1.32 times the cation's usual distance to its three nearest anions, and their means are over the cations. The mean bond length averages each kind of bond's median. The formation energy is from the elements' crystals and molecules, whose runs had their own cutoff and k-meshes, with no correction. The electrons' responses are plain r²SCAN's. The spectrum is of independent electrons on a finer mesh, with the empty bands raised by HSE06's shift. Tauc's line is fitted where α is 30,000 to 200,000 per cm, and no gap is given where it ends well below the cells' lowest transitions. The index is at 633 nm, from ε∞ in a finite field, with that spectrum's dispersion.", "check_against_measurements": {"summary": "Against measurements on dense films and bulk glasses of oxides and oxynitrides, this method's mean error, and its root-mean-square error in a change, were: density 1% low and 5% (45 cases); Young's modulus 18% low and 21% (29 cases); index 1% high and 3% (34 cases); dielectric constant κ 3% low and 37% (76 cases); Tauc gap 13% low and 23% (31 cases, and 1 with no value). Over amorphous materials of all sorts, they were 1% high and 2% for 50 bond lengths, and 1% high and 13% for 53 coordination numbers. No formation energy or thermal conductivity was compared.", "properties": {"density": {"bar": "met", "least_change_taken_as_resolved": "12%"}, "Young's modulus": {"bar": "missed, with an error in a change of 21% (23% among films), against a bar of 11% and 64% for predicting no change", "least_change_taken_as_resolved": "26%"}, "refractive index": {"bar": "missed, with an error in a change of 4.1% among films, against a bar of 3.5% and 19% for predicting no change", "least_change_taken_as_resolved": "7%"}, "dielectric constant κ": {"bar": "missed, with an error in a change of 37% (45% among films), against a bar of 15% and 90% for predicting no change", "least_change_taken_as_resolved": "57%"}, "Tauc gap": {"bar": "missed, with an error in a change of 23%, against a bar of 9% and 39% for predicting no change", "least_change_taken_as_resolved": "26%"}, "mean bond length": {"bar": "missed, with an error in a change of 2.7% among films, against a bar of 2% and 22% for predicting no change", "least_change_taken_as_resolved": "4%"}, "mean coordination number": {"bar": "missed, with an error in a change of 13% (15% among films), against a bar of 10% and 69% for predicting no change", "least_change_taken_as_resolved": "17%"}}}, "atoms_in_the_cell": {"Nb": 16, "O": 68, "Si": 14}, "density_g_per_cm3": 3.406, "youngs_modulus_gpa": 68.153, "mean_coordination": 4.7, "mean_bond_length_angstrom": 1.817, "formation_energy_ev_per_atom": -2.884, "static_dielectric_constant": 10.693, "refractive_index": 1.845, "tauc_gap_ev": 4.449, "bulk_modulus_gpa": 40.766, "shear_modulus_gpa": 27.9, "electronic_dielectric_constant": 3.273, "hse06_gap_between_levels_at_gamma_ev": 4.338, "failures": [], "structure_from_the_learned_potential": {"cubic_cell_side_angstrom": 11.296, "positions_angstrom": {"Nb": [[2.346, 0.401, 2.516], [8.991, 0.653, 10.934], [9.28, 8.518, 9.789], [11.203, 9.259, 4.477], [11.085, 10.215, 7.454], [5.452, 4.397, 0.432], [3.431, 9.082, 4.1], [4.877, 5.631, 3.839], [2.829, 0.913, 8.51], [6.45, 5.499, 8.343], [3.879, 3.499, 6.438], [8.234, 9.962, 6.349], [7.402, 0.558, 3.281], [1.773, 8.065, 9.27], [2.131, 5.975, 0.666], [5.135, 11.271, 6.212]], "O": [[7.63, 4.183, 9.102], [9.101, 9.904, 8.318], [1.406, 1.929, 3.048], [0.927, 0.186, 8.148], [7.492, 8.251, 6.269], [2.451, 2.927, 5.275], [10.35, 7.448, 11.054], [6.005, 6.756, 4.818], [4.879, 9.997, 4.769], [0.996, 9.749, 6.144], [4.959, 2.615, 0.001], [9.197, 2.469, 10.466], [4.717, 0.574, 9.005], [6.422, 1.637, 1.984], [4.885, 1.939, 6.402], [5.958, 9.574, 9.547], [7.286, 3.879, 0.405], [8.153, 10.369, 4.588], [3.25, 0.077, 6.907], [7.32, 0.478, 10.004], [3.006, 5.303, 6.508], [0.411, 5.172, 0.402], [8.262, 7.27, 9.175], [1.437, 9.386, 10.63], [7.035, 10.27, 2.247], [10.707, 11.109, 10.552], [1.059, 11.033, 1.305], [2.67, 11.001, 4.153], [9.848, 0.241, 6.389], [10.89, 11.057, 4.027], [3.32, 7.757, 5.473], [3.313, 7.526, 0.61], [11.183, 8.715, 8.745], [10.145, 8.247, 3.287], [0.646, 4.285, 3.806], [6.115, 0.76, 4.513], [2.087, 0.63, 10.342], [5.64, 5.193, 2.201], [5.572, 5.47, 10.311], [1.072, 6.521, 5.081], [8.884, 1.514, 4.116], [3.373, 4.675, 0.761], [5.049, 4.172, 4.926], [5.263, 11.288, 0.173], [1.306, 6.5, 2.348], [5.739, 8.533, 0.825], [3.58, 9.79, 2.088], [5.182, 4.394, 7.72], [4.358, 7.687, 2.991], [3.03, 5.361, 3.704], [7.486, 5.713, 6.735], [1.683, 7.361, 7.506], [2.852, 2.676, 8.046], [1.523, 8.812, 3.697], [3.835, 1.318, 1.924], [11.223, 2.136, 5.195], [9.353, 5.101, 10.763], [8.853, 0.693, 1.372], [1.881, 6.443, 10.067], [5.571, 7.212, 8.293], [8.243, 9.389, 11.277], [10.018, 8.963, 6.014], [7.841, 7.766, 2.083], [6.919, 11.222, 6.919], [3.516, 8.711, 9.057], [5.029, 9.564, 7.149], [8.536, 6.532, 4.364], [9.72, 6.002, 1.964]], "Si": [[7.446, 6.801, 5.543], [5.051, 8.723, 8.49], [5.82, 11.137, 9.946], [2.291, 6.699, 6.189], [1.432, 5.69, 3.727], [5.168, 1.361, 1.018], [8.378, 3.88, 10.497], [4.281, 8.434, 1.501], [10.162, 0.955, 4.927], [9.047, 7.112, 2.93], [7.235, 9.018, 1.263], [1.122, 2.84, 4.365], [0.999, 10.896, 10.982], [10.291, 5.952, 0.435]]}}, "structure_relaxed_by_dft": {"cubic_cell_side_angstrom": 11.311, "positions_angstrom": {"Nb": [[2.348, 0.39, 2.534], [8.994, 0.638, 10.952], [9.295, 8.536, 9.808], [11.219, 9.281, 4.476], [11.101, 10.201, 7.461], [5.46, 4.41, 0.435], [3.441, 9.094, 4.108], [4.887, 5.643, 3.836], [2.834, 0.9, 8.515], [6.458, 5.509, 8.359], [3.889, 3.507, 6.447], [8.248, 9.999, 6.342], [7.418, 0.563, 3.279], [1.78, 8.062, 9.287], [2.136, 5.986, 0.677], [5.135, 11.287, 6.211]], "O": [[7.649, 4.208, 9.122], [9.121, 9.917, 8.325], [1.417, 1.926, 3.06], [0.941, 0.146, 8.149], [7.512, 8.282, 6.267], [2.464, 2.948, 5.273], [10.359, 7.458, 11.071], [5.993, 6.778, 4.836], [4.896, 10.0, 4.772], [1.004, 9.728, 6.143], [4.963, 2.625, 0.009], [9.197, 2.454, 10.488], [4.719, 0.573, 9.016], [6.425, 1.639, 1.989], [4.88, 1.932, 6.404], [5.955, 9.584, 9.568], [7.287, 3.866, 0.404], [8.18, 10.387, 4.573], [3.251, 0.047, 6.913], [7.318, 0.477, 10.028], [3.013, 5.311, 6.512], [0.415, 5.183, 0.42], [8.26, 7.287, 9.218], [1.422, 9.38, 10.638], [7.038, 10.289, 2.25], [10.713, 11.109, 10.569], [1.068, 11.027, 1.309], [2.68, 11.014, 4.18], [9.865, 0.235, 6.391], [10.924, 11.083, 4.034], [3.334, 7.767, 5.484], [3.298, 7.555, 0.604], [11.194, 8.705, 8.748], [10.16, 8.266, 3.291], [0.653, 4.299, 3.807], [6.126, 0.76, 4.513], [2.079, 0.609, 10.341], [5.667, 5.196, 2.211], [5.603, 5.488, 10.324], [1.08, 6.534, 5.09], [8.902, 1.511, 4.12], [3.391, 4.695, 0.776], [5.045, 4.185, 4.931], [5.256, 11.304, 0.178], [1.3, 6.529, 2.353], [5.742, 8.55, 0.826], [3.583, 9.813, 2.091], [5.192, 4.397, 7.725], [4.359, 7.695, 2.986], [3.037, 5.383, 3.697], [7.491, 5.741, 6.752], [1.697, 7.372, 7.521], [2.861, 2.661, 8.045], [1.534, 8.828, 3.709], [3.837, 1.311, 1.941], [11.244, 2.151, 5.203], [9.374, 5.088, 10.801], [8.853, 0.683, 1.377], [1.864, 6.44, 10.088], [5.587, 7.226, 8.294], [8.252, 9.425, 11.292], [10.041, 8.981, 6.018], [7.858, 7.788, 2.071], [6.934, 11.248, 6.904], [3.524, 8.714, 9.073], [5.052, 9.586, 7.159], [8.528, 6.56, 4.365], [9.732, 6.017, 1.975]], "Si": [[7.442, 6.826, 5.554], [5.057, 8.736, 8.498], [5.818, 11.15, 9.967], [2.302, 6.712, 6.198], [1.438, 5.707, 3.729], [5.165, 1.366, 1.026], [8.389, 3.876, 10.521], [4.279, 8.452, 1.499], [10.186, 0.964, 4.934], [9.054, 7.133, 2.933], [7.241, 9.041, 1.261], [1.13, 2.852, 4.368], [0.994, 10.896, 11.0], [10.304, 5.961, 0.444]]}}, "run_times": ["melt and quench on the learned potential PET-MAD-S 1.6 (with VASP's single points, to correct its pressure), 6 runs (98 to 102 atoms): 6,910 to 10,457 s each on 4 vCPUs (AMD EPYC, Intel Xeon).", "r²SCAN+rVV10 relaxation in VASP, 6 runs (98 to 102 atoms): 348 to 1,900 s each on 16 vCPUs (AMD EPYC).", "r²SCAN response to a field in VASP, 4 runs (98 to 102 atoms): 1,791 to 2,999 s each on 16 vCPUs (AMD EPYC, Intel Xeon).", "r²SCAN response to a field in VASP (again, by damped steps, as the Born charges had missed their sum rule), 2 runs (98 atoms): 3,100 to 5,458 s each on 16 vCPUs (AMD EPYC).", "r²SCAN+rVV10 force constants in VASP, 4 runs (98 to 102 atoms): 551 to 763 s each on 16 vCPUs (AMD EPYC).", "r²SCAN+rVV10 elastic constants in VASP, 6 runs (98 to 102 atoms): 782 to 1,632 s each on 16 vCPUs (AMD EPYC, Intel Xeon).", "HSE06 levels in VASP, 4 runs (98 to 102 atoms): 218 to 357 s each on 16 vCPUs (AMD EPYC, Intel Xeon).", "r²SCAN optical spectrum in VASP, 4 runs (98 to 102 atoms): 729 to 1,214 s each on 16 vCPUs (AMD EPYC, Intel Xeon)."]}